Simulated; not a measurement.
{"material": "amorphous SiO₂/largely crystalline HfO₂ with an oxide layer of 75% Zr and 25% P", "family": "dipole layers between amorphous silica and largely crystalline hafnia", "design": {"dopant": "P", "codopant": "Zr", "share": 75}, "added_cations_1e14_per_cm2": {"P": 1.81, "Zr": 5.44}, "method": "Learned potentials made this structure. NEP89 quenched the two films, and PET-MAD relaxed them, and then, with every mass set to 25 u, melted the middle of the stack at 5000 K, held it at 3200 K for 4.5 ps, cooled it to 1400 K in 9 ps and then to 100 K, and relaxed it. r²SCAN at 500 eV (PAW, Γ point, dipole correction) then relaxed it for up to 12 steps, towards 0.12 eV/Å. Atoms tagged 0 stayed where the potentials put them, and those tagged 2 moved as one body. The undoped stacks' and crystalline oxides' values were calculated beforehand in the DFT code, with the same PAW files. A threshold shift is the vacuum step of a blank, which is the same stack with a layer of HfO₂, less this stack's. In trials with P alone, no chain of bonds joined the silica to the hafnia in 3 of 16 cells. The shift of such a cell is that of two separate faces with the oxide between them, and not of a bonded gate stack.", "check_against_measurements": "This method missed its check: for six elements, differences between mean shifts were 0.32 V off, where 0.25 was allowed and predicting no change gives 0.44. That supports a large change's direction, and not its size. The other quantities are unchecked. No measured shift was compared for P. No measured shift was compared for Zr.", "limits": "There is no silicon channel, gate metal or fixed charge, and the layer was put at the interface by hand. The potentials have no explicit long-range electrostatics. PET-MAD's energies favour large dipoles more than r²SCAN's do, so it probably exaggerates differences between layers. The slab's free faces can set its gap. The melt's height is fixed by an assumed volume for each oxide, which the added thickness mostly repeats.", "note": "This is one small glass. Its step scatters from glass to glass by 0.6 to 1.2 V, depending on the layer, so only the mean of many is a prediction. A state's shares are as the DFT code divides it among the atoms, and another division would give other shares.", "zero_of_the_shifts": "The blank only adds HfO₂ to HfO₂, which should shift nothing, yet its vacuum step lies 0.26 ± 0.05 V from that of the stack with no layer, for an unknown cause. So the zero of these shifts is unsure by about that much, and those from the blank were mostly more negative than the measured ones. This layer's mean shift is negative from the blank and positive from the stack with no layer, so the calculation doesn't show which way it moves a threshold.", "threshold_shift_of_all_cells_V": {"mean": -0.114, "standard_error": 0.075, "cells": 125, "mean_from_the_stack_with_no_layer": 0.138}, "r2SCAN": {"vacuum_step_hafnia_less_silica_eV": -2.808, "slab_gap_eV": 3.419, "highest_filled_state_shares": {"Si": 0.01, "O": 0.94, "Hf": 0.0, "P": 0.05, "Zr": 0.0}, "lowest_empty_state_shares": {"Si": 0.0, "O": 0.39, "Hf": 0.6, "P": 0.0, "Zr": 0.01}, "threshold_shift_V": 1.435, "largest_force_left_eV_per_angstrom": 0.071, "dopants": {"P": {"effective_coordination_number": 3.9, "oxygen_bond_angstrom": 1.537, "share_of_its_oxygens_on_Si": 0.5, "share_of_its_oxygens_on_Hf": 0.12}, "Zr": {"effective_coordination_number": 5.46, "oxygen_bond_angstrom": 2.078, "share_of_its_oxygens_on_Si": 0.33, "share_of_its_oxygens_on_Hf": 0.63}}, "Si_O_Si_bridges": 39, "oxygens_on_one_Si": 18, "O_O_bonds": 0}, "structure_from_the_learned_potentials": {"cell_angstrom": [10.5, 10.5, 29.0], "elements": "Si Si Si O Si O Si O O O O Si Si Si Si O O Si O Si Si O O Si O Si O O Si O O Si O Si O Si Si O Si Si Si O O O O O O O O Si O O O O Si O O O O O O O O O O O O O O O O O O Hf Hf O O O O O O O O O Hf O O O O O O O O Hf O O O Hf O Hf O O Hf O Hf Hf Hf O O O Hf O O Hf Hf O O Hf O O Hf Hf O O O Hf Hf O O Hf Hf O Hf O O O O Hf Hf O O Hf O O O O O O O O P O O Zr Zr Zr O Zr O Zr O Zr O P O O O O O", "tags": "1011110001110111010111011010011010000100011100000101010010010000010101112111121121112221222121112212112211222222221122221121211112112121121212211111111111111111111111111", "positions_angstrom": [[5.532, 9.144, 14.809], [4.583, 10.281, 6.088], [5.7, 6.144, 11.008], [0.644, 0.114, 11.225], [0.031, 7.709, 15.296], [8.161, 3.988, 10.057], [7.96, 3.932, 8.474], [3.571, 0.845, 5.33], [2.392, 4.998, 7.592], [6.753, 5.785, 12.174], [6.102, 6.915, 9.645], [3.026, 7.089, 11.126], [2.43, 1.911, 5.847], [5.78, 2.838, 13.123], [4.602, 3.274, 10.378], [2.833, 0.48, 9.69], [4.439, 0.126, 7.691], [1.891, 4.304, 11.613], [9.932, 1.533, 7.346], [9.63, 7.305, 12.457], [9.621, 0.696, 11.26], [4.504, 6.976, 11.759], [4.771, 2.489, 8.869], [1.75, 9.873, 10.278], [5.194, 4.74, 10.347], [3.667, 1.329, 8.493], [3.19, 6.556, 9.603], [2.744, 3.464, 5.419], [8.448, 7.494, 6.645], [9.489, 5.722, 12.6], [1.768, 3.611, 13.105], [3.612, 7.319, 6.375], [10.471, 3.118, 14.767], [7.721, 10.218, 5.907], [0.664, 5.128, 5.726], [2.115, 6.365, 8.424], [6.062, 6.389, 8.114], [9.631, 2.082, 12.038], [2.249, 4.91, 5.967], [8.604, 1.15, 8.2], [9.87, 1.815, 5.743], [3.036, 3.462, 10.803], [9.825, 7.772, 10.87], [0.801, 9.134, 9.158], [9.361, 3.34, 5.405], [0.924, 1.578, 5.278], [7.606, 2.42, 8.015], [9.434, 7.773, 7.923], [8.337, 8.736, 5.605], [10.338, 7.818, 9.282], [4.711, 6.505, 7.253], [5.412, 2.493, 11.578], [7.852, 10.403, 7.519], [8.192, 7.992, 12.943], [9.651, 4.77, 6.149], [9.295, 4.494, 7.721], [0.674, 6.44, 9.115], [6.132, 10.405, 5.561], [3.072, 6.178, 5.319], [8.636, 10.283, 12.234], [4.128, 8.732, 5.789], [7.008, 7.414, 7.339], [8.808, 6.131, 5.815], [6.715, 4.896, 8.103], [2.352, 7.602, 7.385], [0.201, 7.745, 13.651], [8.712, 0.802, 5.163], [2.449, 8.621, 11.114], [2.51, 1.845, 7.474], [9.006, 0.821, 9.745], [4.221, 1.37, 16.574], [0.494, 4.122, 10.867], [8.73, 1.77, 23.763], [3.426, 7.152, 19.738], [8.636, 10.49, 19.664], [4.646, 7.189, 18.101], [2.426, 3.544, 15.489], [8.699, 3.521, 21.809], [7.938, 9.888, 17.773], [8.365, 1.123, 15.848], [1.045, 8.756, 23.837], [1.848, 6.704, 18.553], [9.67, 5.29, 19.973], [5.402, 5.204, 16.069], [4.854, 5.258, 22.293], [8.733, 8.762, 23.773], [8.697, 0.009, 21.817], [3.974, 9.604, 14.752], [5.974, 3.511, 21.997], [3.484, 1.762, 23.775], [8.702, 7.02, 21.808], [6.92, 4.481, 19.29], [0.729, 7.014, 22.008], [5.639, 5.386, 18.042], [9.644, 3.609, 17.872], [4.579, 1.823, 20.224], [3.485, 8.753, 23.763], [7.443, 7.011, 23.389], [2.21, 8.822, 20.088], [10.109, 5.266, 22.294], [7.608, 1.667, 18.906], [9.095, 8.443, 15.594], [7.438, 3.516, 23.389], [3.45, 6.992, 21.815], [8.625, 7.143, 19.69], [0.994, 8.672, 18.546], [10.11, 8.761, 22.306], [3.444, 0.015, 21.818], [3.445, 3.502, 21.809], [3.483, 5.249, 23.769], [10.11, 1.764, 22.301], [1.043, 1.764, 23.832], [1.04, 5.264, 23.827], [7.441, 0.013, 23.397], [6.122, 8.656, 18.351], [9.926, 7.267, 18.176], [0.722, 3.514, 22.011], [2.194, 0.009, 23.407], [6.294, 8.759, 23.821], [0.723, 0.011, 22.023], [8.488, 3.461, 19.614], [8.378, 3.122, 15.152], [6.288, 5.262, 23.818], [2.213, 1.577, 19.408], [8.73, 5.27, 23.76], [0.342, 5.458, 17.837], [6.522, 1.001, 17.138], [9.886, 1.816, 20.115], [5.397, 0.054, 18.582], [2.193, 7.006, 23.4], [9.558, 10.174, 16.45], [6.633, 2.856, 16.326], [4.853, 1.763, 22.299], [9.958, 8.732, 20.188], [6.291, 1.769, 23.822], [4.413, 3.712, 17.905], [4.751, 8.692, 20.136], [4.861, 8.757, 22.297], [0.602, 2.072, 18.342], [5.969, 0.012, 22.013], [7.402, 8.833, 19.967], [2.194, 3.51, 23.398], [5.975, 7.008, 21.998], [0.367, 6.254, 15.987], [7.185, 6.866, 18.275], [7.436, 3.028, 13.352], [6.568, 9.114, 11.29], [10.291, 10.419, 18.414], [2.154, 5.905, 11.859], [0.79, 1.142, 16.614], [7.425, 9.295, 12.453], [1.912, 1.421, 14.331], [5.141, 1.885, 14.237], [2.744, 0.193, 15.898], [3.412, 3.351, 19.582], [9.199, 3.98, 11.668], [5.708, 7.563, 14.643], [4.556, 3.298, 15.703], [6.026, 9.575, 16.315], [3.615, 0.025, 19.608], [5.131, 4.25, 13.729], [6.45, 5.816, 14.219], [2.661, 9.829, 17.837], [1.48, 2.888, 14.451], [1.609, 3.92, 18.572], [0.924, 8.905, 16.136], [4.314, 5.29, 20.03], [8.015, 5.042, 15.181], [6.653, 9.807, 13.743]]}, "structure_after_r2SCAN": {"cell_angstrom": [10.5, 10.5, 29.0], "elements": "Si Si Si O Si O Si O O O O Si Si Si Si O O Si O Si Si O O Si O Si O O Si O O Si O Si O Si Si O Si Si Si O O O O O O O O Si O O O O Si O O O O O O O O O O O O O O O O O O Hf Hf O O O O O O O O O Hf O O O O O O O O Hf O O O Hf O Hf O O Hf O Hf Hf Hf O O O Hf O O Hf Hf O O Hf O O Hf Hf O O O Hf Hf O O Hf Hf O Hf O O O O Hf Hf O O Hf O O O O O O O O P O O Zr Zr Zr O Zr O Zr O Zr O P O O O O O", "tags": "1011110001110111010111011010011010000100011100000101010010010000010101112111121121112221222121112212112211222222221122221121211112112121121212211111111111111111111111111", "positions_angstrom": [[5.359, 9.396, 14.344], [4.583, 10.281, 6.088], [5.684, 6.138, 10.913], [0.69, 0.142, 11.211], [-0.096, 7.988, 14.957], [8.147, 3.975, 10.062], [7.96, 3.932, 8.474], [3.571, 0.845, 5.33], [2.392, 4.998, 7.592], [6.786, 5.811, 12.022], [6.094, 6.969, 9.614], [3.063, 7.164, 11.049], [2.43, 1.911, 5.847], [5.981, 2.961, 13.053], [4.616, 3.27, 10.361], [2.862, 0.534, 9.709], [4.439, 0.126, 7.691], [1.874, 4.44, 11.434], [9.932, 1.533, 7.346], [9.507, 7.438, 12.246], [9.695, 0.78, 11.218], [4.532, 6.991, 11.715], [4.771, 2.489, 8.869], [1.781, 9.922, 10.243], [5.185, 4.743, 10.275], [3.667, 1.329, 8.493], [3.243, 6.589, 9.55], [2.744, 3.464, 5.419], [8.448, 7.494, 6.645], [9.472, 5.866, 12.473], [1.71, 3.95, 12.981], [3.612, 7.319, 6.375], [10.404, 3.442, 14.566], [7.721, 10.218, 5.907], [0.664, 5.128, 5.726], [2.115, 6.365, 8.424], [6.062, 6.389, 8.114], [9.739, 2.165, 11.994], [2.249, 4.91, 5.967], [8.604, 1.15, 8.2], [9.87, 1.815, 5.743], [3.051, 3.511, 10.785], [9.728, 7.919, 10.709], [0.86, 9.195, 9.1], [9.361, 3.34, 5.405], [0.924, 1.578, 5.278], [7.606, 2.42, 8.015], [9.434, 7.773, 7.923], [8.337, 8.736, 5.605], [10.375, 7.897, 9.208], [4.711, 6.505, 7.253], [5.474, 2.52, 11.569], [7.852, 10.403, 7.519], [8.014, 8.089, 12.666], [9.651, 4.77, 6.149], [9.295, 4.494, 7.721], [0.702, 6.504, 9.145], [6.132, 10.405, 5.561], [3.072, 6.178, 5.319], [8.703, 10.378, 12.203], [4.128, 8.732, 5.789], [7.008, 7.414, 7.339], [8.808, 6.131, 5.815], [6.715, 4.896, 8.103], [2.352, 7.602, 7.385], [0.09, 8.028, 13.336], [8.712, 0.802, 5.163], [2.519, 8.693, 11.063], [2.51, 1.845, 7.474], [9.049, 0.856, 9.732], [4.031, 1.666, 16.229], [0.484, 4.212, 10.707], [8.622, 2.099, 23.244], [3.304, 7.495, 19.23], [8.461, 10.799, 19.162], [4.527, 7.49, 17.618], [2.319, 3.804, 15.341], [8.592, 3.85, 21.289], [7.774, 10.251, 17.264], [8.211, 1.518, 15.465], [0.937, 9.085, 23.317], [1.71, 7.02, 18.1], [9.635, 5.587, 19.44], [5.191, 5.537, 15.702], [4.746, 5.587, 21.773], [8.625, 9.092, 23.253], [8.589, 0.339, 21.297], [3.821, 9.907, 14.249], [5.866, 3.841, 21.477], [3.376, 2.092, 23.256], [8.594, 7.35, 21.288], [6.934, 5.063, 19.009], [0.622, 7.344, 21.488], [5.546, 5.71, 17.657], [9.431, 3.878, 17.283], [4.448, 2.16, 19.72], [3.377, 9.083, 23.244], [7.336, 7.341, 22.87], [2.093, 9.145, 19.611], [10.002, 5.596, 21.775], [7.464, 2.009, 18.528], [8.965, 8.732, 15.225], [7.33, 3.845, 22.87], [3.342, 7.321, 21.296], [8.449, 7.409, 19.164], [0.835, 8.991, 18.096], [10.002, 9.09, 21.786], [3.336, 0.344, 21.299], [3.337, 3.832, 21.29], [3.375, 5.578, 23.25], [10.002, 2.093, 21.782], [0.935, 2.094, 23.312], [0.932, 5.593, 23.308], [7.333, 0.343, 22.878], [5.992, 8.982, 17.814], [9.778, 7.584, 17.71], [0.614, 3.843, 21.491], [2.086, 0.339, 22.887], [6.186, 9.088, 23.301], [0.615, 0.34, 21.504], [8.335, 3.757, 19.122], [8.396, 3.612, 15.225], [6.181, 5.592, 23.299], [2.098, 1.865, 18.892], [8.622, 5.6, 23.24], [0.231, 5.77, 17.447], [6.334, 1.333, 16.548], [9.796, 2.163, 19.615], [5.33, 0.387, 18.102], [2.085, 7.335, 22.88], [9.395, 10.514, 15.966], [6.571, 3.358, 16.284], [4.745, 2.092, 21.779], [9.816, 9.031, 19.696], [6.183, 2.098, 23.302], [4.282, 4.054, 17.52], [4.639, 9.026, 19.63], [4.753, 9.087, 21.777], [0.483, 2.337, 17.873], [5.861, 0.342, 21.493], [7.28, 9.124, 19.442], [2.086, 3.839, 22.878], [5.868, 7.337, 21.479], [0.247, 6.523, 15.599], [7.061, 7.224, 17.684], [7.575, 3.36, 13.267], [6.743, 9.428, 10.846], [10.119, 10.736, 17.944], [2.131, 6.028, 11.734], [0.643, 1.382, 16.159], [7.419, 9.472, 12.13], [1.87, 1.747, 14.021], [5.524, 2.03, 14.311], [2.625, 0.431, 15.474], [3.236, 3.671, 19.132], [9.22, 4.054, 11.642], [5.511, 7.814, 14.284], [4.449, 3.607, 15.422], [5.832, 9.867, 15.838], [3.535, 0.349, 19.09], [5.122, 4.315, 13.522], [6.342, 6.081, 13.977], [2.561, 10.096, 17.387], [1.397, 3.19, 14.259], [1.424, 4.202, 18.164], [0.8, 9.175, 15.772], [4.221, 5.63, 19.552], [7.905, 5.491, 15.038], [6.501, 10.002, 13.306]]}, "run_times": ["melt and quench of 2 cells with the learned potential PET-MAD, 64 runs (169 atoms): 2,249 to 5,240 s each on 4 vCPUs (AMD EPYC, Intel Xeon).", "r²SCAN relaxation, 126 runs (169 atoms): 118 to 813 s each on 16 vCPUs (AMD EPYC, Intel Xeon).", "HSE06 single point, 3 runs (169 atoms): 500 to 731 s each on 16 vCPUs (AMD EPYC)."]}